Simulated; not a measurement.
{"formula": "Ti2Ni2Sb", "space_group": "P4/mbm", "property": "optical response and colour of a metal", "method": {"name": "r²SCAN", "program": "dft", "known_error": "In our tests on 21 metals, its reflectance near 633 nm missed the measured one by 4 percentage points in the median, but by 19 to 28 in copper, TiN and AuAl₂, and in an earlier test by 38 in VN."}, "notes": ["The spectrum is that of independent particles, without local fields or spin–orbit coupling. The free electrons' damping isn't calculated, but taken as 0.1 eV. The transitions between bands are smeared by 0.1 eV, and their lifetimes, which would smooth peaks and dips, are left out.", "A reflectance is a flat surface's at normal incidence, and the colour is that of its mirror reflection in daylight. They and ε are means over polarisations. The film is free-standing and has that mean ε, and the sunlight is AM1.5G. The sphere is far smaller than the wavelength, and a value for a range is a mean over photon energy.", "The lowest plasmon is taken as the first energy at which ε₁ rises through zero with an ε₂ under 2, or under 5 if that zero is sharp. The strongest peak of energy loss can lie far higher. Over 8 eV ε₁ often grazes zero, so the plasmon can be many eV wide, and another zero could have counted. Its energy hasn't been tested against measurement."], "values": {"unscreened_plasma_energy_of_free_electrons_eV": 2.95, "least_unscreened_plasma_energy_over_polarisations_eV": 2.13, "polarisation_of_plasmon_and_onset": "along c", "lowest_plasmon_eV": 16.49, "interband_onset_eV": null, "reflectance_percent": {"450 nm": 57, "550 nm": 61, "633 nm": 60, "650 nm": 60}, "permittivity_at_633_nm": {"ε1": 0.11, "ε2": 33}, "interband_ε2": {"0.5 eV": 55, "0.75 eV": 56, "1 eV": 42, "1.25 eV": 31, "1.5 eV": 33, "2 eV": 32, "3 eV": 17, "5 eV": 9.2}, "colour_CIELAB": {"L*": 82, "a*": -1, "b*": 4, "C*": 4}, "sunlight_absorbed_by_an_opaque_piece_percent": 39, "daylight_through_a_10_nm_film_percent": 16, "width_of_hyperbolic_range_eV": 0.0, "absorption_of_a_small_sphere_in_water_um2_per_um3": {"400 to 700 nm": 12, "700 to 1350 nm": 4.0}, "mean_interband_ε2_from_800_to_2500_nm": 42}, "structure": {"cell": {"a": 6.604, "c": 3.411}, "sites": [["Ti", "4g", 0.1649, 0.6649, 0], ["Ni", "4h", 0.3731, 0.8731, 0.5], ["Sb", "2b", 0, 0, 0.5]], "relaxed_in": "r²SCAN", "starting_structure": "a calculated one from the Alexandria database"}, "ground_state": {"method": "r²SCAN", "program": "dft", "energy_above_hull_meV_per_atom": 102, "magnetic_order": "none"}, "notes_on_the_results": {"notes": ["The free electrons' plasma energy is 2.95 eV (2.1 across c and 4.1 along c). The plasmon is given for light polarised along c, where the crystal conducts best. That polarisation's ε₁ first rises through zero at 1.68 eV, but with an ε₂ of 17 that is too damped to count as a plasmon. The lowest zero that is sharp, or has little loss, is the plasmon at 16.49 eV.", "For light polarised along c, the ε₂ of the transitions between bands is already over 1 at 0.3 eV, the lowest energy that is looked at, so no onset is given. A clear window, in which it stays under 1 just above the plasmon, is looked for only where the plasmon lies under 5 eV.", "At 633 nm, by axis, ε is −3.4 + 39i across c and 7.1 + 21i along c. Depending on the polarisation, it reflects 65% across c and 51% along c, a contrast of 15 points by the unrounded values.", "The absorption of a small sphere of it in water has no strong, clear peak between 0.5 and 5 eV, but rises to 54 μm² per μm³ by 5 eV. The sphere's plasmon needs ε₁ near −3.5 and a small ε₂.", "From 0.3 eV, the lowest energy that is looked at, to 1.67 eV, ε₁ is negative for one polarisation and positive for another, and that is the widest of several such stretches. But to count as hyperbolic it has to be larger in size than ε₂ in both, and no such range is 0.05 eV wide. Within that stretch it comes nearest at 0.48 eV, where ε is 34 + 44i across c and −63 + 102i along c."]}, "run_times": {"this_property": ["r²SCAN single point with independent-particle optics (10 atoms, 400 k-points, 200-point k-mesh for the optics, 164 bands, k·p interpolation between the k-points): 2.5 min on 4 vCPUs (Intel Xeon)."]}}